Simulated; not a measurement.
{"formula": "CeCmBr6", "space_group": "Amm2", "property": "electric field gradients and quadrupole couplings", "method": {"name": "r²SCAN+rVV10", "program": "dft", "known_error": "In our tests on 74 crystals, none a known magnet or with a U, 83 quadrupole couplings lay typically 10% from the measured ones, but small ones can be far off, and in four salts with nearly degenerate d orbitals Fe's Mössbauer splittings were mostly 1.6 to 3 times too large."}, "notes": ["The gradients are for atoms at rest. Vzz is the tensor's principal value of largest size. A coupling is the size of eQVzz/h, for the isotope's tabulated quadrupole moment Q (Stone, IAEA, INDC(NDS)-0833, 2021). A site's number counts its element's sites in the structure's order.", "Spin–orbit coupling is left out, which can move the gradients at and beside Ce and Cm. In our tests it moved some heavy elements' by next to nothing, and Bi's in Bi₂Se₃ by over half.", "The gradients are those of the magnetic state, whose order, uneven filling of the orbitals or slight distortion can give a site a gradient or an asymmetry that the structure's symmetry forbids. Where it makes a site's atoms differ, the largest is given. An NQR line leaves out the hyperfine field of that order, which would split it.", "The remaining notes are on the crystal's structure and ground state.", "Nearly all the compounds of Cm from which the hull is built are copies of like elements' compounds, so a missing competing phase is likelier than usual.", "r²SCAN leaves the 4f electron of trivalent Ce at the Fermi level, which can make an insulator a metal. A partly filled 4f shell has several states in r²SCAN, and a calculation can end in one that is up to 0.1 eV per atom above the lowest.", "r²SCAN+rVV10 can choose the wrong magnetic order, or give one to a crystal that really has none."], "caution": "Some of these results are doubtful; see the notes after them.", "structure": {"cell": {"a": 9.154, "b": 4.118, "c": 12.629}, "sites": [["Ce", "2a", 0, 0, 0], ["Cm", "2b", 0.5, 0, 0.4849], ["Br", "2a", 0, 0, 0.6644], ["Br", "2b", 0.5, 0, 0.8247], ["Br", "4c", 0.1874, 0, 0.3865], ["Br", "4c", 0.3171, 0, 0.0971]], "relaxed_in": "r²SCAN+rVV10", "starting_structure": "a guess, made by putting other elements into another crystal's structure, with its cell estimated from like compounds, by learned potentials and a fit to DFT's volumes"}, "values": {"sites": {"Ce": {"Vzz_1e21_V_per_m2": null}, "Cm": {"Vzz_1e21_V_per_m2": null}, "Br1": {"Vzz_1e21_V_per_m2": -12.8, "asymmetry": 0.17, "Vzz_axis": "along a", "isotope": "79Br", "quadrupole_coupling_size_MHz": 95.9, "highest_NQR_line_MHz": 48.2}, "Br2": {"Vzz_1e21_V_per_m2": -16.1, "asymmetry": 0.02, "Vzz_axis": "along a", "isotope": "79Br", "quadrupole_coupling_size_MHz": 120, "highest_NQR_line_MHz": 60.1}, "Br3": {"Vzz_1e21_V_per_m2": 6.33, "asymmetry": 0.98, "isotope": "79Br", "quadrupole_coupling_size_MHz": 47.2, "highest_NQR_line_MHz": 27.1}, "Br4": {"Vzz_1e21_V_per_m2": -8.2, "asymmetry": 0.22, "Vzz_axis": "at 75° to its shortest bond (to Cm)", "isotope": "79Br", "quadrupole_coupling_size_MHz": 61.2, "highest_NQR_line_MHz": 30.8}}}, "ground_state": {"method": "r²SCAN+rVV10", "program": "dft", "energy_above_hull_meV_per_atom": 6, "magnetic_order": "antiferromagnetic", "kind_of_order_is_decided_in_this_method": false}, "notes_on_the_results": {"notes": ["In 10²¹ V/m², Vzz comes out as −6.56 (asymmetry 0.30) at Ce and −17.5 (asymmetry 0.11) at Cm. That isn't given as a value, since the f shell may be partly filled, and this calculation can't be relied on for which of its orbitals are filled.", "By Löwdin's projections, Br1's p orbital along the axis of Vzz holds 1.87 electrons, and the two across it 1.74 each on average; Br2's p orbital along the axis of Vzz holds 1.87 electrons, and the two across it 1.74 each on average; Br4's p orbital along the axis of Vzz holds 1.83 electrons, and the two across it 1.75 each on average. These counts move charge from anions to cations, so they compare only between sites with like neighbours, and to about 0.03 electron. In our tests an imbalance of under 0.2 electron followed the gradient poorly.", "Where the asymmetry is near 1, Vzz's sign and axis say little.", "The remaining notes are on the crystal's structure and ground state.", "The magnetic order is undecided, since the lowest states are too close to rank with confidence.", "Beside the open 4f shell of trivalent Ce, the gap in r²SCAN+rVV10 usually opens at the 4f levels, and one of this size was typically a third of HSE06's in our tests."]}, "run_times": {"this_property": ["r²SCAN+rVV10 single point with electric field gradients (16 atoms, 80 k-points, spin-polarised): 3.4 min on 16 vCPUs (Intel Xeon).", "r²SCAN+rVV10 single point (16 atoms, 80 k-points, spin-polarised): 2.3 min on 16 vCPUs (Intel Xeon).", "Together these used 91 vCPU-minutes."]}}